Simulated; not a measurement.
{"formula": "CsMgF3", "space_group": "Pm-3m", "property": "large polarons", "method": {"name": "r²SCAN, by Fröhlich's model and Feynman's solution of it, from the band masses, the Born charges and the vibrations at Γ", "program": "dft", "known_error": "In our tests on six simple semiconductors and halides, the electrons' coupling lay within 20% of the value that follows from measurements in five (listed by Devreese, arXiv:cond-mat/0004497) and was half of it in CuCl (whose measured phonon we took from memory), and holes, edges of d or f bands and compounds of Pb, Bi or Po weren't tested."}, "notes": ["Masses are in electron masses, at the polar phonons' energy from each band edge, and α is the Fröhlich coupling. The model leaves out short-range forces, which can trap a carrier whatever its α.", "The remaining notes are on the crystal's structure and ground state.", "A real form can lie above another if it is made at high pressure or temperature. DFT can also misrank two forms, as r²SCAN puts rutile above anatase, and hcp Co above bcc.", "The gap of a halide in r²SCAN is typically 25 to 35% too narrow, by our tests."], "caution": "The crystal's structure or ground state is in some doubt; see the notes after the results.", "values": {"electron_frohlich_coupling": 3.05, "electron_polaron_binding_meV": 165, "electron_polaron_mass_m_e": 0.85, "hole_frohlich_coupling": 8.19, "hole_polaron_binding_meV": null, "hole_polaron_mass_m_e": null, "mean_longitudinal_polar_phonon_meV": 52}, "structure": {"cell": {"a": 4.193}, "sites": [["Cs", "1a", 0, 0, 0], ["Mg", "1b", 0.5, 0.5, 0.5], ["F", "3c", 0, 0.5, 0.5]], "relaxed_in": "r²SCAN", "starting_structure": "a calculated one from the Materials Project"}, "ground_state": {"method": "r²SCAN", "program": "dft", "energy_above_hull_meV_per_atom": 48, "magnetic_order": "none"}, "notes_on_the_results": {"notes": ["ε∞ is 2.37 and ε₀ is 7.08, and 1/ε∞ − 1/ε₀, as a mean over directions, is 0.280. The longitudinal polar modes that screen most lie at about 54 meV.", "Electrons, at Γ: the conductivity mass is 0.45, and α uses ⟨√m⟩² = 0.45. Summed over the polar modes, α is 3.05, and with a mean phonon of 52 meV the length √(ħ/2mω) is 12.8 Å. The polaron is bound by 165 meV, and its mass is 0.85.", "Holes, at Γ: the conductivity mass is 2.9, and α uses ⟨√m⟩² = 3.2, over 3 bands. Summed over the polar modes, α is 8.19, and with a mean phonon of 52 meV the length √(ħ/2mω) is 4.8 Å. The polaron is bound by 520 meV, and its mass is 240. With the band's anisotropy, the coupling is taken to add to the polaron's mass as α = 9.46 would in a round band. The bands' mixing, which is left out, would make the polaron heavier. By direction and band, the masses run from about 0.53 to 19 or more, so one mass stands for them only roughly. The polaron's binding and mass count as no value, since so strongly coupled a carrier may well trap itself and hop, which a large polaron's model doesn't describe. Another valley at R, 0.13 eV further from the gap, is left out.", "The remaining notes are on the crystal's structure and ground state.", "Another structure of this formula, one from Alexandria in space group R-3m, lies 47 meV per atom below the crystal."]}, "run_times": {"this_property": ["r²SCAN DFPT Γ-point phonons, permittivity and Born charges with their ground state (5 atoms, 128 k-points, further k-points of its own for the field's response): 18 s on 4 vCPUs (AMD EPYC).", "r²SCAN single point with band energies, 4 runs (5 atoms, 128 k-points): from 5 s (bands at 49 k-points) to 5 s (bands at 2 k-points) on 4 vCPUs (AMD EPYC), summing to 20 s.", "Together these used 2.5 vCPU-minutes."]}}